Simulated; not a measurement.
{"formula": "KUNbO6", "space_group": "Pnma", "property": "refractive index and optical absorption", "method": {"name": "r²SCAN by independent particles, moved to HSE06's gap, without excitons, local fields, phonons or spin–orbit coupling", "program": "dft", "known_error": "In our tests on 54 crystals with direct gaps over 1.2 eV, it missed the refractive index measured below the gap by 3% on average, while Abbe numbers were about a quarter too high, and absorption near the edge was often only half the measured."}, "notes": ["The onsets share the error of HSE06's gap.", "The remaining notes are on the crystal's structure and ground state.", "Where empty 5f levels set the gap, that in r²SCAN can be far narrower than a hybrid functional's, and we haven't tested it against measurement.", "With spin–orbit coupling a gap in r²SCAN is usually too narrow, so it needn't be nearer the real one than the gap without."], "caution": "Some of these results are doubtful; see the notes after them.", "structure": {"cell": {"a": 10.302, "b": 7.579, "c": 13.444}, "sites": [["K", "8d", 0.1427, 0.0084, 0.0588], ["U", "4c", 0.1469, 0.25, 0.7765], ["U", "4c", 0.3151, 0.25, 0.2994], ["Nb", "8d", 0.047, 0.0006, 0.3917], ["O", "4c", 0.0467, 0.25, 0.8894], ["O", "4c", 0.1034, 0.25, 0.3841], ["O", "4c", 0.2171, 0.25, 0.1876], ["O", "4c", 0.2546, 0.25, 0.6698], ["O", "4c", 0.4122, 0.25, 0.4144], ["O", "4c", 0.4816, 0.25, 0.8572], ["O", "8d", 0.058, 0.532, 0.7323], ["O", "8d", 0.107, 0.5492, 0.528], ["O", "8d", 0.2319, 0.5296, 0.3438]], "relaxed_in": "r²SCAN", "starting_structure": "a calculated one from the Materials Project"}, "values": {"refractive_index_at_long_wavelengths": 2.03, "electronic_permittivity": 4.13, "refractive_index_at_589_nm": 2.09, "refractive_index_at_589_nm_by_polarisation": {"along a": 2.06, "along b": 2.1, "along c": 2.11}, "birefringence_at_long_wavelengths": 0.058, "birefringence_at_589_nm": 0.057, "abbe_number": 24, "onset_of_direct_absorption_at_1_per_μm_eV": 4.05, "onset_above_band_gap_eV": 0.13, "onset_of_direct_absorption_at_10_per_μm_eV": 4.4, "direct_absorption_at_589_nm_per_μm": 0, "efficiency_of_an_ideal_solar_cell_0.5_μm_thick_by_direct_absorption_percent": 0.0}, "ground_state": {"method": "r²SCAN", "program": "dft", "energy_above_hull_meV_per_atom": 0, "magnetic_order": "none"}, "notes_on_the_results": {"notes": ["Every transition is moved up by 1.53 eV, which makes the least direct gap 3.93 eV, as in HSE06. That is also its band gap, to within 0.02 eV.", "The transition across r²SCAN's least direct gap, at Γ, is forbidden or nearly so: its Kane energy 2|p|²/m is under 0.01 eV. The first transition at that point whose mean Kane energy is 1 eV or more lies 0.91 eV higher.", "Some polarisation reaches 1 per μm at 4.02 eV, and at 4.24 eV all of them do, a spread of 0.23 eV. By axis, it is first reached at 4.04 eV along a, 4.02 eV along b and 4.24 eV along c.", "Up to 11 eV, the mean ε₂, smoothed by 0.1 eV, has peaks of 3.3 at 4.9 eV and 4.5 at 7.0 eV.", "With an empty 5f shell, the real absorption can begin far under HSE06's gap. UO₃'s begins about 1 eV under it (Wei et al., Chem. Sci. 16, 6744, 2025), and uranyl salts absorb from 2.5 eV (Skrodzki et al., Sci. Rep. 8, 11629, 2018), though our HSE06 gives UO₂F₂ a gap of 5.0 eV. If p, d or f levels of uranium form a band edge, spin–orbit coupling mixes them, which can brighten a weak or forbidden transition, though not one that parity forbids, and can shrink the spread between polarisations. r²SCAN misplaces the f levels of uranium, so the transitions from or to them are unreliable.", "Spin–orbit coupling, which is left out, narrows the least direct gap by 0.23 eV, and may move the onsets by as much.", "A uranyl group also absorbs light from about 2.5 eV (Skrodzki et al., 2018, Sci. Rep. 8, 11629), by an excitation within the group, which a band gap leaves out.", "The remaining notes are on the crystal's structure and ground state.", "The ground state's band edges weren't searched for again with spin–orbit coupling, so its gap with that may be too wide."]}, "run_times": {"this_property": ["HSE06 single point with band energies (72 atoms, 4 k-points, bands at 7 k-points): 16 min on 32 vCPUs (Intel Xeon).", "r²SCAN single point with independent-particle optics (72 atoms, 24 k-points, 644 bands, k·p interpolation between the k-points): 2.3 min on 16 vCPUs (AMD EPYC).", "r²SCAN single point with independent-particle optics (72 atoms, 24 k-points, 1 k-point for the optics, 238 empty bands): 2.8 min on 16 vCPUs (Intel Xeon).", "Together these used 10 vCPU-hours."]}}